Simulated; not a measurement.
{"material": "amorphous MgO on AlGaAs₂", "family": "amorphous insulators on silicon, germanium and other cubic channels", "design": {"channel": "AlGaAs2", "host": "Mg", "guest": null, "share": 0.1, "nitrogen": 0}, "what": "one periodic stack of amorphous MgO and AlGaAs₂(001), with two interfaces", "formula": "Al24Ga24Mg83As40O95", "method": "A stack is periodic, with two abrupt interfaces on AlGaAs₂(001), and has no native oxide, interlayer, hydrogen or fixed charge. Both of the channel's faces end in Al and Ga. The insulator has just enough extra anions to take the electrons of the faces' cut bonds. The channel is an unstrained, ordered cell of eight atoms, and not a random alloy. The insulator was melted and quenched between the faces by the learned potential PET-MAD, with every mass set to 25 u, under restraints that keep the channel whole, its back bonds free of anions, the anions apart and the film unpolarised. Then r²SCAN relaxed it for up to about eight steps at one k-point, with the channel's inner planes held, and lined up the two sides by the potentials at their atoms. The insulator's edges are medians over 6 cells of the glass alone, which PET-MAD quenched and r²SCAN relaxed. They are from PBE0 with 1/ε∞ of exact exchange, in one snapshot of PET-MAD's zero-point and 300 K vibrations. The channel's edges are HSE06's at r²SCAN's lattice, with the valence edge raised as spin–orbit coupling raises r²SCAN's. The code is our DFT code, but for the channel's lattice and spin–orbit shift and the glass's ε∞, which are VASP's.", "check_against_measurements": {"summary": "This method failed its check, against internal photoemission from one group on 12 channels and photoemission from seven groups on silicon. Between channels, a change in the insulator's conduction edge over the channel's valence edge was 0.68 eV off (root mean square), where 0.5 was allowed and predicting no change gives 0.70. A change of insulator was 0.69 eV off for electrons, against 0.64, and 0.87 for holes, against 0.92. Without silica, both were about twice as far off as predicting no change. Against internal photoemission, the conduction edges of insulators other than silica lay 0.5 eV too low on silicon, on average, and 0.5 eV too high on germanium. Barriers for holes were 0.7 eV too high on average, and Al₂O₃'s and HfO₂'s on silicon 0.9 to 2.3 eV too high. Nine of the alloy channels weren't compared, SiGe among them. The channel's gap, which the barrier for electrons subtracts, is unchecked, as are the density, the permittivity and the bonds.", "properties": {}}, "caveats": ["The potential feels no long-range field, and it sets where the ions near the interface end up, and so the interface's dipole. Melting eight pairs again in r²SCAN moved their mean barriers by up to 0.7 eV, and the standard errors leave that out.", "A stack has a gap if r²SCAN gives it over 0.3 eV at its one k-point. The others are averaged in, and the mean is unsound if they are the majority.", "By our own rule, a cell is partly crystallised if its cations' strongest Bragg peak is over half a perfect crystal's. Glassy ones have 0.15 to 0.4 of it, and some lie between.", "The hybrid's gaps of these glasses can miss those of real films by about 2 eV either way. Silica's is 9.9 eV against a measured 8.9 (Afanas'ev and Stesmans, 2000)."], "this_stack": {"electron_barrier_ev": 0.64, "hole_barrier_ev": 3.284, "r2scan_gap_at_one_k_point_ev": 1.985}, "mean_of_all_stacks": {"electron_barrier_ev": 0.803, "hole_barrier_ev": 3.122, "percent_with_a_gap": 100.0}, "partly_crystallised": false, "strongest_bragg_peak_of_the_cations": 0.239, "mean_atom_of_the_channel_faces": {"bonds_to_insulator_anions": 2.0, "bonds_to_insulator_cations": 0.625, "bonds_along_the_face": 0.0, "share_with_under_four_bonds": 0.0}, "largest_force_left_ev_angstrom": 0.069, "quench_ps": 14.1, "structure_from_learned_potential": {"lattice_angstrom": [[11.347, 0.0, 0.0], [0.0, 11.347, 0.0], [0.0, 0.0, 32.714]], "sites_fractional": [["Al", 0.0385, 0.9956, 0.4508], ["Ga", 0.2401, 0.2087, 0.4369], ["Al", 0.0446, 0.5285, 0.4436], ["Ga", 0.2484, 0.7274, 0.433], ["Al", 0.5385, 0.0269, 0.4349], ["Ga", 0.7372, 0.2357, 0.4342], ["Al", 0.5408, 0.5355, 0.4358], ["Ga", 0.7548, 0.7393, 0.427], ["As", 0.1284, 0.3687, 0.3978], ["As", 0.3837, 0.1188, 0.3913], ["As", 0.1284, 0.8731, 0.3954], ["As", 0.3888, 0.6237, 0.3898], ["As", 0.6219, 0.374, 0.3917], ["As", 0.8848, 0.112, 0.3982], ["As", 0.6279, 0.876, 0.3897], ["As", 0.9008, 0.6221, 0.3915], ["Al", 0.9989, 0.2467, 0.3515], ["Ga", 0.2514, 0.9973, 0.3481], ["Al", 0.0057, 0.7551, 0.347], ["Ga", 0.2514, 0.4949, 0.3498], ["Al", 0.4995, 0.253, 0.3469], ["Ga", 0.7578, 0.0044, 0.3487], ["Al", 0.5018, 0.7538, 0.3459], ["Ga", 0.7547, 0.499, 0.3488], ["As", 0.1246, 0.125, 0.3035], ["As", 0.3754, 0.375, 0.3035], ["As", 0.1246, 0.625, 0.3035], ["As", 0.3754, 0.875, 0.3035], ["As", 0.6246, 0.125, 0.3035], ["As", 0.8754, 0.375, 0.3035], ["As", 0.6246, 0.625, 0.3035], ["As", 0.8754, 0.875, 0.3035], ["Al", 0.0, 0.0, 0.2601], ["Ga", 0.25, 0.25, 0.2601], ["Al", 0.0, 0.5, 0.2601], ["Ga", 0.25, 0.75, 0.2601], ["Al", 0.5, 0.0, 0.2601], ["Ga", 0.75, 0.25, 0.2601], ["Al", 0.5, 0.5, 0.2601], ["Ga", 0.75, 0.75, 0.2601], ["As", 0.1246, 0.375, 0.2168], ["As", 0.3754, 0.125, 0.2168], ["As", 0.1246, 0.875, 0.2168], ["As", 0.3754, 0.625, 0.2168], ["As", 0.6246, 0.375, 0.2168], ["As", 0.8754, 0.125, 0.2168], ["As", 0.6246, 0.875, 0.2168], ["As", 0.8754, 0.625, 0.2168], ["Al", 0.0, 0.25, 0.1734], ["Ga", 0.25, 0.0, 0.1734], ["Al", 0.0, 0.75, 0.1734], ["Ga", 0.25, 0.5, 0.1734], ["Al", 0.5, 0.25, 0.1734], ["Ga", 0.75, 0.0, 0.1734], ["Al", 0.5, 0.75, 0.1734], ["Ga", 0.75, 0.5, 0.1734], ["As", 0.1246, 0.125, 0.1301], ["As", 0.3754, 0.375, 0.1301], ["As", 0.1246, 0.625, 0.1301], ["As", 0.3754, 0.875, 0.1301], ["As", 0.6246, 0.125, 0.1301], ["As", 0.8754, 0.375, 0.1301], ["As", 0.6246, 0.625, 0.1301], ["As", 0.8754, 0.875, 0.1301], ["Al", 0.0017, 0.0006, 0.0849], ["Ga", 0.2485, 0.2476, 0.0871], ["Al", 0.9972, 0.5056, 0.0858], ["Ga", 0.24, 0.757, 0.0869], ["Al", 0.5039, 0.9983, 0.0861], ["Ga", 0.7449, 0.2524, 0.0854], ["Al", 0.5021, 0.4983, 0.0858], ["Ga", 0.752, 0.7462, 0.085], ["As", 0.1153, 0.3681, 0.0447], ["As", 0.3822, 0.13, 0.0432], ["As", 0.125, 0.8812, 0.0373], ["As", 0.3629, 0.6252, 0.0482], ["As", 0.6217, 0.3737, 0.039], ["As", 0.8691, 0.1224, 0.0429], ["As", 0.6187, 0.8646, 0.0412], ["As", 0.8808, 0.6305, 0.0378], ["Al", 0.9697, 0.2685, 0.0005], ["Ga", 0.2851, 0.9923, 0.9986], ["Al", 0.9729, 0.7837, 0.9909], ["Ga", 0.2582, 0.4815, 0.0068], ["Al", 0.4701, 0.2708, 0.9947], ["Ga", 0.7568, 0.9808, 0.001], ["Al", 0.4615, 0.7566, 0.0018], ["Ga", 0.7645, 0.4861, 0.9972], ["O", 0.1579, 0.3771, 0.543], ["O", 0.9623, 0.5142, 0.4885], ["O", 0.0199, 0.6013, 0.686], ["O", 0.7049, 0.9674, 0.7113], ["Mg", 0.0454, 0.9653, 0.6361], ["O", 0.3178, 0.9076, 0.5554], ["Mg", 0.8111, 0.81, 0.6194], ["Mg", 0.9554, 0.2115, 0.5939], ["O", 0.9243, 0.8591, 0.6613], ["O", 0.6592, 0.91, 0.621], ["Mg", 0.569, 0.5834, 0.9225], ["Mg", 0.643, 0.9244, 0.9066], ["O", 0.1166, 0.1441, 0.8531], ["Mg", 0.0664, 0.5262, 0.5367], ["Mg", 0.0315, 0.2477, 0.6885], ["Mg", 0.4933, 0.2598, 0.5908], ["O", 0.1839, 0.0176, 0.6689], ["O", 0.7184, 0.5459, 0.9483], ["Mg", 0.3411, 0.4183, 0.9271], ["O", 0.4791, 0.9833, 0.4812], ["O", 0.6394, 0.7191, 0.7143], ["Mg", 0.1024, 0.119, 0.9143], ["Mg", 0.4714, 0.5933, 0.8411], ["O", 0.449, 0.6916, 0.6088], ["Mg", 0.5936, 0.7702, 0.5911], ["O", 0.2983, 0.222, 0.4915], ["Mg", 0.314, 0.6055, 0.5049], ["Mg", 0.4721, 0.6585, 0.7066], ["O", 0.7662, 0.5189, 0.7398], ["Mg", 0.1779, 0.5351, 0.816], ["O", 0.7253, 0.7632, 0.802], ["Mg", 0.3769, 0.4255, 0.6832], ["Mg", 0.0078, 0.7653, 0.6999], ["Mg", 0.7446, 0.1817, 0.8437], ["Mg", 0.8656, 0.2788, 0.9235], ["Mg", 0.1931, 0.6059, 0.6775], ["Mg", 0.523, 0.031, 0.605], ["O", 0.1386, 0.5909, 0.8691], ["O", 0.4827, 0.2048, 0.9461], ["O", 0.0974, 0.9024, 0.5826], ["O", 0.9232, 0.7664, 0.7518], ["Mg", 0.0991, 0.3766, 0.9283], ["Mg", 0.2315, 0.0428, 0.8121], ["O", 0.9405, 0.2742, 0.7962], ["O", 0.3734, 0.5046, 0.5507], ["Mg", 0.9805, 0.9983, 0.552], ["Mg", 0.1421, 0.4008, 0.6035], ["O", 0.5316, 0.5239, 0.7895], ["O", 0.4487, 0.4806, 0.8881], ["O", 0.882, 0.1444, 0.8826], ["Mg", 0.6351, 0.6771, 0.5011], ["Mg", 0.6609, 0.6217, 0.7701], ["O", 0.5572, 0.7836, 0.8877], ["Mg", 0.421, 0.8581, 0.5125], ["Mg", 0.8218, 0.5881, 0.579], ["O", 0.065, 0.0212, 0.7843], ["O", 0.7931, 0.0603, 0.7991], ["O", 0.7838, 0.4224, 0.6592], ["Mg", 0.6581, 0.949, 0.5133], ["O", 0.1586, 0.806, 0.7261], ["Mg", 0.5806, 0.3583, 0.7692], ["O", 0.6236, 0.0638, 0.8708], ["Mg", 0.0768, 0.8531, 0.7765], ["Mg", 0.2732, 0.8684, 0.6848], ["Mg", 0.5087, 0.1195, 0.8294], ["O", 0.1781, 0.6603, 0.5527], ["Mg", 0.1254, 0.2292, 0.5121], ["O", 0.2388, 0.2921, 0.9061], ["Mg", 0.7143, 0.3239, 0.6161], ["O", 0.1976, 0.5026, 0.9532], ["O", 0.0305, 0.8161, 0.8342], ["O", 0.0265, 0.9604, 0.9036], ["O", 0.7652, 0.3186, 0.4813], ["O", 0.9582, 0.3946, 0.8892], ["Mg", 0.3466, 0.1498, 0.9135], ["Mg", 0.2902, 0.7313, 0.7585], ["Mg", 0.9427, 0.55, 0.7391], ["O", 0.7059, 0.6565, 0.6218], ["O", 0.3637, 0.1383, 0.591], ["Mg", 0.8638, 0.9981, 0.9198], ["O", 0.7952, 0.2393, 0.5726], ["Mg", 0.9062, 0.7097, 0.8085], ["Mg", 0.3052, 0.5951, 0.5948], ["Mg", 0.2476, 0.2665, 0.8464], ["O", 0.2576, 0.4835, 0.6392], ["Mg", 0.7017, 0.57, 0.6831], ["Mg", 0.8784, 0.8231, 0.5178], ["O", 0.8986, 0.7443, 0.5713], ["O", 0.556, 0.0001, 0.789], ["Mg", 0.6938, 0.9376, 0.8243], ["O", 0.5701, 0.8038, 0.5343], ["Mg", 0.1396, 0.0641, 0.7282], ["O", 0.0459, 0.7467, 0.9449], ["O", 0.6355, 0.126, 0.4598], ["O", 0.7107, 0.3134, 0.8972], ["O", 0.4841, 0.5588, 0.4848], ["O", 0.1561, 0.2374, 0.7276], ["O", 0.411, 0.8189, 0.7225], ["Mg", 0.1699, 0.6438, 0.9231], ["O", 0.864, 0.3632, 0.9788], ["O", 0.9685, 0.3868, 0.7174], ["Mg", 0.575, 0.8848, 0.68], ["O", 0.7926, 0.876, 0.8803], ["O", 0.903, 0.0607, 0.6194], ["Mg", 0.7595, 0.8237, 0.7413], ["O", 0.7535, 0.8012, 0.4795], ["Mg", 0.1577, 0.8876, 0.9315], ["O", 0.1083, 0.1288, 0.4616], ["O", 0.3539, 0.1299, 0.8519], ["Mg", 0.5517, 0.5559, 0.6216], ["O", 0.7089, 0.0383, 0.9491], ["O", 0.0794, 0.1363, 0.5582], ["O", 0.874, 0.8921, 0.9744], ["O", 0.5768, 0.4098, 0.5961], ["O", 0.994, 0.5299, 0.5946], ["O", 0.2363, 0.0416, 0.9449], ["Mg", 0.4096, 0.9379, 0.7671], ["O", 0.6812, 0.5968, 0.4477], ["Mg", 0.7497, 0.0682, 0.587], ["Mg", 0.7106, 0.7184, 0.8627], ["O", 0.0276, 0.9091, 0.4967], ["Mg", 0.6302, 0.1703, 0.9204], ["O", 0.8708, 0.6416, 0.8682], ["Mg", 0.9552, 0.4642, 0.6536], ["O", 0.0132, 0.5542, 0.795], ["O", 0.2235, 0.38, 0.8012], ["Mg", 0.7879, 0.4973, 0.8973], ["Mg", 0.0008, 0.001, 0.8439], ["Mg", 0.9517, 0.7877, 0.8903], ["Mg", 0.2257, 0.0452, 0.5707], ["Mg", 0.0736, 0.3428, 0.7656], ["Mg", 0.0645, 0.72, 0.5965], ["O", 0.2991, 0.7728, 0.485], ["Mg", 0.2141, 0.7559, 0.8453], ["Mg", 0.3652, 0.4831, 0.7709], ["O", 0.6082, 0.1797, 0.6313], ["O", 0.6477, 0.5571, 0.8658], ["O", 0.42, 0.9444, 0.6469], ["Mg", 0.5869, 0.3914, 0.863], ["O", 0.8146, 0.9715, 0.5407], ["O", 0.3075, 0.0711, 0.757], ["Mg", 0.3259, 0.1033, 0.6496], ["O", 0.4304, 0.3531, 0.7411], ["O", 0.7085, 0.5498, 0.534], ["O", 0.2681, 0.8677, 0.8021], ["O", 0.0306, 0.3102, 0.6342], ["Mg", 0.5447, 0.4653, 0.5377], ["O", 0.2156, 0.7448, 0.64], ["Mg", 0.3306, 0.354, 0.5281], ["O", 0.3152, 0.5811, 0.7219], ["Mg", 0.5555, 0.2436, 0.6843], ["Mg", 0.673, 0.0855, 0.7543], ["O", 0.5992, 0.2686, 0.8204], ["O", 0.0244, 0.2282, 0.9519], ["O", 0.1755, 0.5954, 0.46], ["O", 0.3859, 0.8755, 0.9778], ["O", 0.5294, 0.5174, 0.6782], ["Mg", 0.3401, 0.8281, 0.6077], ["O", 0.5962, 0.0805, 0.551], ["O", 0.3869, 0.2431, 0.6748], ["O", 0.9519, 0.1052, 0.7099], ["Mg", 0.8422, 0.015, 0.6762], ["Mg", 0.9879, 0.529, 0.8543], ["Mg", 0.4161, 0.792, 0.9222], ["O", 0.6681, 0.2485, 0.73], ["Mg", 0.176, 0.8251, 0.528], ["Mg", 0.9292, 0.1221, 0.769], ["Mg", 0.4594, 0.1361, 0.5109], ["O", 0.5056, 0.2944, 0.5296], ["O", 0.3775, 0.3882, 0.9847], ["O", 0.4739, 0.6699, 0.959], ["Mg", 0.7992, 0.3592, 0.7172], ["O", 0.2599, 0.7817, 0.9021], ["Mg", 0.9834, 0.2542, 0.8506], ["Mg", 0.323, 0.2265, 0.7331], ["O", 0.3173, 0.6304, 0.8093], ["Mg", 0.7927, 0.4839, 0.4856], ["Mg", 0.6855, 0.2297, 0.5241]]}, "structure_after_r2scan": {"lattice_angstrom": [[11.347, 0.0, 0.0], [0.0, 11.347, 0.0], [0.0, 0.0, 32.714]], "sites_fractional": [["Al", 0.0309, 0.0003, 0.449], ["Ga", 0.2345, 0.2117, 0.4375], ["Al", 0.0373, 0.5306, 0.4422], ["Ga", 0.2432, 0.7293, 0.4316], ["Al", 0.5285, 0.0334, 0.4358], ["Ga", 0.7358, 0.231, 0.4358], ["Al", 0.5342, 0.534, 0.4349], ["Ga", 0.7484, 0.7391, 0.4257], ["As", 0.1258, 0.3701, 0.3976], ["As", 0.3786, 0.1239, 0.3913], ["As", 0.126, 0.8754, 0.3948], ["As", 0.3845, 0.6242, 0.3892], ["As", 0.621, 0.3708, 0.3924], ["As", 0.8831, 0.1128, 0.398], ["As", 0.6195, 0.8776, 0.3903], ["As", 0.8958, 0.6236, 0.3905], ["Al", 0.9987, 0.2467, 0.3514], ["Ga", 0.2512, 0.9975, 0.3482], ["Al", 0.005, 0.7553, 0.3468], ["Ga", 0.2497, 0.4944, 0.3496], ["Al", 0.4988, 0.2528, 0.3469], ["Ga", 0.7543, 0.0023, 0.3493], ["Al", 0.5005, 0.7529, 0.3459], ["Ga", 0.7525, 0.4975, 0.3491], ["As", 0.1246, 0.125, 0.3035], ["As", 0.3754, 0.375, 0.3035], ["As", 0.1246, 0.625, 0.3035], ["As", 0.3754, 0.875, 0.3035], ["As", 0.6246, 0.125, 0.3035], ["As", 0.8754, 0.375, 0.3035], ["As", 0.6246, 0.625, 0.3035], ["As", 0.8754, 0.875, 0.3035], ["Al", 0.0, 0.0, 0.2601], ["Ga", 0.25, 0.25, 0.2601], ["Al", 0.0, 0.5, 0.2601], ["Ga", 0.25, 0.75, 0.2601], ["Al", 0.5, 0.0, 0.2601], ["Ga", 0.75, 0.25, 0.2601], ["Al", 0.5, 0.5, 0.2601], ["Ga", 0.75, 0.75, 0.2601], ["As", 0.1246, 0.375, 0.2168], ["As", 0.3754, 0.125, 0.2168], ["As", 0.1246, 0.875, 0.2168], ["As", 0.3754, 0.625, 0.2168], ["As", 0.6246, 0.375, 0.2168], ["As", 0.8754, 0.125, 0.2168], ["As", 0.6246, 0.875, 0.2168], ["As", 0.8754, 0.625, 0.2168], ["Al", 0.0, 0.25, 0.1734], ["Ga", 0.25, 0.0, 0.1734], ["Al", 0.0, 0.75, 0.1734], ["Ga", 0.25, 0.5, 0.1734], ["Al", 0.5, 0.25, 0.1734], ["Ga", 0.75, 0.0, 0.1734], ["Al", 0.5, 0.75, 0.1734], ["Ga", 0.75, 0.5, 0.1734], ["As", 0.1246, 0.125, 0.1301], ["As", 0.3754, 0.375, 0.1301], ["As", 0.1246, 0.625, 0.1301], ["As", 0.3754, 0.875, 0.1301], ["As", 0.6246, 0.125, 0.1301], ["As", 0.8754, 0.375, 0.1301], ["As", 0.6246, 0.625, 0.1301], ["As", 0.8754, 0.875, 0.1301], ["Al", 0.0018, 0.0005, 0.0846], ["Ga", 0.2478, 0.2486, 0.0869], ["Al", 0.9972, 0.5058, 0.0852], ["Ga", 0.2411, 0.7565, 0.0863], ["Al", 0.5025, 0.9992, 0.0854], ["Ga", 0.7445, 0.253, 0.0859], ["Al", 0.5003, 0.4997, 0.0852], ["Ga", 0.7506, 0.7478, 0.0847], ["As", 0.1146, 0.3676, 0.0434], ["As", 0.3801, 0.1319, 0.0422], ["As", 0.1246, 0.8809, 0.0362], ["As", 0.3649, 0.6285, 0.0456], ["As", 0.6206, 0.3729, 0.0389], ["As", 0.8687, 0.1242, 0.0432], ["As", 0.6175, 0.8663, 0.0399], ["As", 0.8803, 0.6325, 0.0376], ["Al", 0.9667, 0.2676, 0.9997], ["Ga", 0.2833, 0.9941, 0.9974], ["Al", 0.9695, 0.7865, 0.9903], ["Ga", 0.2558, 0.4845, 0.0058], ["Al", 0.4674, 0.2738, 0.9942], ["Ga", 0.7553, 0.987, 0.0006], ["Al", 0.4629, 0.7612, 0.9984], ["Ga", 0.7645, 0.4862, 0.998], ["O", 0.1453, 0.3875, 0.5418], ["O", 0.9528, 0.5167, 0.4865], ["O", 0.0038, 0.6094, 0.6848], ["O", 0.6915, 0.9731, 0.7101], ["Mg", 0.0313, 0.9745, 0.6354], ["O", 0.3059, 0.9205, 0.553], ["Mg", 0.7991, 0.8186, 0.619], ["Mg", 0.9389, 0.22, 0.5934], ["O", 0.9112, 0.8675, 0.661], ["O", 0.6493, 0.9236, 0.6203], ["Mg", 0.5574, 0.5614, 0.9264], ["Mg", 0.6409, 0.9399, 0.9066], ["O", 0.1082, 0.1494, 0.8507], ["Mg", 0.0532, 0.5359, 0.5352], ["Mg", 0.0161, 0.2582, 0.6883], ["Mg", 0.4672, 0.2816, 0.5946], ["O", 0.169, 0.0277, 0.6684], ["O", 0.7131, 0.5448, 0.9497], ["Mg", 0.3324, 0.4103, 0.927], ["O", 0.462, 0.0009, 0.4818], ["O", 0.6234, 0.7254, 0.7143], ["Mg", 0.1036, 0.1244, 0.9128], ["Mg", 0.4589, 0.595, 0.8425], ["O", 0.4365, 0.7081, 0.6069], ["Mg", 0.5816, 0.7865, 0.5887], ["O", 0.2843, 0.2288, 0.4924], ["Mg", 0.3058, 0.6107, 0.5032], ["Mg", 0.4574, 0.6693, 0.7037], ["O", 0.7481, 0.5239, 0.7398], ["Mg", 0.1757, 0.5327, 0.8162], ["O", 0.7063, 0.7709, 0.8021], ["Mg", 0.3562, 0.4416, 0.6806], ["Mg", 0.9902, 0.7716, 0.6998], ["Mg", 0.7413, 0.1846, 0.8402], ["Mg", 0.8594, 0.2831, 0.9226], ["Mg", 0.1768, 0.6204, 0.6768], ["Mg", 0.5157, 0.0494, 0.607], ["O", 0.1277, 0.5986, 0.8672], ["O", 0.4775, 0.2114, 0.9447], ["O", 0.0862, 0.9141, 0.5816], ["O", 0.9059, 0.7638, 0.7519], ["Mg", 0.0903, 0.3781, 0.9286], ["Mg", 0.2165, 0.05, 0.8103], ["O", 0.9178, 0.274, 0.7969], ["O", 0.3611, 0.5143, 0.5504], ["Mg", 0.9701, 0.0062, 0.5495], ["Mg", 0.1243, 0.4128, 0.6022], ["O", 0.5234, 0.5234, 0.7919], ["O", 0.4375, 0.4721, 0.8873], ["O", 0.874, 0.1478, 0.8808], ["Mg", 0.6274, 0.6832, 0.4993], ["Mg", 0.6445, 0.6284, 0.7698], ["O", 0.5467, 0.8181, 0.8807], ["Mg", 0.412, 0.8671, 0.5108], ["Mg", 0.809, 0.5975, 0.5784], ["O", 0.0495, 0.0248, 0.7828], ["O", 0.7769, 0.0566, 0.797], ["O", 0.7677, 0.4336, 0.658], ["Mg", 0.6497, 0.9645, 0.5096], ["O", 0.1443, 0.8049, 0.7246], ["Mg", 0.576, 0.3643, 0.7688], ["O", 0.6171, 0.0754, 0.8699], ["Mg", 0.0691, 0.8575, 0.7761], ["Mg", 0.2568, 0.8784, 0.6841], ["Mg", 0.5, 0.1281, 0.8289], ["O", 0.1639, 0.6711, 0.5511], ["Mg", 0.1111, 0.2398, 0.5106], ["O", 0.228, 0.2868, 0.9065], ["Mg", 0.694, 0.3313, 0.6169], ["O", 0.1937, 0.5028, 0.9517], ["O", 0.0181, 0.8205, 0.8332], ["O", 0.0241, 0.9653, 0.9024], ["O", 0.7502, 0.3198, 0.4824], ["O", 0.9545, 0.3992, 0.8881], ["Mg", 0.3448, 0.1479, 0.9127], ["Mg", 0.2781, 0.7352, 0.7571], ["Mg", 0.9266, 0.559, 0.7387], ["O", 0.6922, 0.6699, 0.6205], ["O", 0.3467, 0.1502, 0.588], ["Mg", 0.8637, 0.0044, 0.9205], ["O", 0.7765, 0.2453, 0.5739], ["Mg", 0.8816, 0.7311, 0.81], ["Mg", 0.2907, 0.6093, 0.5935], ["Mg", 0.242, 0.2685, 0.8463], ["O", 0.2392, 0.4987, 0.6374], ["Mg", 0.686, 0.5779, 0.6824], ["Mg", 0.8684, 0.8296, 0.5164], ["O", 0.8866, 0.7543, 0.5707], ["O", 0.5381, 0.0095, 0.7872], ["Mg", 0.6662, 0.9416, 0.8242], ["O", 0.5627, 0.8134, 0.5313], ["Mg", 0.1226, 0.0767, 0.7273], ["O", 0.0399, 0.7486, 0.9437], ["O", 0.6458, 0.1094, 0.4591], ["O", 0.7055, 0.3259, 0.8964], ["O", 0.4747, 0.5585, 0.4834], ["O", 0.1353, 0.2505, 0.7296], ["O", 0.3957, 0.8271, 0.7207], ["Mg", 0.1655, 0.6456, 0.9218], ["O", 0.8636, 0.3656, 0.9784], ["O", 0.9491, 0.3956, 0.7159], ["Mg", 0.5603, 0.8961, 0.6789], ["O", 0.7887, 0.8799, 0.8819], ["O", 0.8892, 0.0676, 0.6184], ["Mg", 0.7431, 0.8314, 0.7413], ["O", 0.7479, 0.8021, 0.4776], ["Mg", 0.1524, 0.8898, 0.9309], ["O", 0.1006, 0.1331, 0.4602], ["O", 0.3455, 0.131, 0.8512], ["Mg", 0.5391, 0.5712, 0.6195], ["O", 0.7096, 0.0511, 0.949], ["O", 0.0626, 0.1475, 0.5564], ["O", 0.872, 0.8969, 0.9745], ["O", 0.5635, 0.4238, 0.5952], ["O", 0.9797, 0.5376, 0.5932], ["O", 0.2344, 0.0421, 0.9436], ["Mg", 0.3926, 0.9467, 0.7656], ["O", 0.6733, 0.5979, 0.4461], ["Mg", 0.7412, 0.0697, 0.5842], ["Mg", 0.6944, 0.7278, 0.8647], ["O", 0.0201, 0.9142, 0.495], ["Mg", 0.6272, 0.1815, 0.9191], ["O", 0.8584, 0.6452, 0.8655], ["Mg", 0.9398, 0.4722, 0.6529], ["O", 0.0145, 0.5326, 0.7919], ["O", 0.2297, 0.3804, 0.8008], ["Mg", 0.7785, 0.5043, 0.8971], ["Mg", 0.9878, 0.0065, 0.8436], ["Mg", 0.9446, 0.7904, 0.8902], ["Mg", 0.2072, 0.0542, 0.5693], ["Mg", 0.0466, 0.3581, 0.7663], ["Mg", 0.0525, 0.7325, 0.5948], ["O", 0.2925, 0.7773, 0.4835], ["Mg", 0.2043, 0.7601, 0.8442], ["Mg", 0.361, 0.4861, 0.7697], ["O", 0.5788, 0.1993, 0.6342], ["O", 0.6312, 0.5677, 0.8692], ["O", 0.4072, 0.9595, 0.646], ["Mg", 0.581, 0.3976, 0.8604], ["O", 0.8057, 0.9801, 0.5376], ["O", 0.2907, 0.0803, 0.7546], ["Mg", 0.3093, 0.1159, 0.6482], ["O", 0.4285, 0.3569, 0.7378], ["O", 0.6987, 0.5564, 0.5329], ["O", 0.2517, 0.8727, 0.7999], ["O", 0.0165, 0.3185, 0.6335], ["Mg", 0.5328, 0.4726, 0.5369], ["O", 0.2037, 0.7575, 0.6385], ["Mg", 0.3175, 0.3634, 0.5275], ["O", 0.3046, 0.586, 0.7207], ["Mg", 0.5269, 0.2667, 0.6879], ["Mg", 0.658, 0.0913, 0.7527], ["O", 0.5938, 0.2735, 0.8191], ["O", 0.0166, 0.2267, 0.9504], ["O", 0.168, 0.5988, 0.4582], ["O", 0.3866, 0.8813, 0.9759], ["O", 0.5129, 0.5282, 0.6757], ["Mg", 0.3275, 0.8442, 0.6065], ["O", 0.5851, 0.0848, 0.5518], ["O", 0.3581, 0.2619, 0.6722], ["O", 0.9378, 0.1128, 0.7088], ["Mg", 0.8275, 0.0233, 0.6751], ["Mg", 0.9783, 0.5337, 0.8515], ["Mg", 0.4141, 0.8041, 0.9186], ["O", 0.656, 0.2543, 0.7288], ["Mg", 0.167, 0.8331, 0.5255], ["Mg", 0.9127, 0.1243, 0.7679], ["Mg", 0.4317, 0.1364, 0.5203], ["O", 0.4891, 0.2999, 0.5314], ["O", 0.3791, 0.3948, 0.9841], ["O", 0.4764, 0.6809, 0.954], ["Mg", 0.7825, 0.3671, 0.715], ["O", 0.2549, 0.7844, 0.9007], ["Mg", 0.9753, 0.2586, 0.85], ["Mg", 0.3021, 0.2419, 0.734], ["O", 0.3096, 0.6355, 0.8082], ["Mg", 0.7828, 0.4859, 0.4851], ["Mg", 0.6647, 0.2371, 0.5262]]}, "definitions": "The barrier for holes is the channel's valence edge less the insulator's, and that for electrons is the insulator's conduction edge less the channel's. By our own rule, the glass's valence edge passes over one filled level for every 20 anions, which in oxides usually puts it 0.2 to 0.7 eV under the highest, and with nitrogen can put it further. Its conduction edge passes over up to as many empty levels that are spread over fewer than ten atoms.", "run_times": ["r²SCAN and HSE06 on the channel's crystal in our DFT code (8 atoms): 41 s on 16 vCPUs (AMD EPYC).", "melt, quench and vibrations of the glass with PET-MAD, 6 runs (132 atoms): 2,167 to 2,276 s each on 4 vCPUs (AMD EPYC).", "r²SCAN relaxation of the glass in our DFT code, 6 runs (132 atoms): 111 to 925 s each on 16 vCPUs (AMD EPYC, Intel Xeon).", "levels of the glass in our DFT code, once with HSE06 and twice with dielectric-dependent PBE0, 6 runs (132 atoms): 323 to 548 s each on 16 vCPUs (AMD EPYC).", "melt and quench of the insulator on the channel with PET-MAD, 10 runs (266 atoms): 549 to 1,612 s each on 16 vCPUs (AMD EPYC, Intel Xeon).", "r²SCAN relaxation of the stack in our DFT code, 10 runs (266 atoms): 168 to 747 s each on 16 vCPUs (AMD EPYC, Intel Xeon)."]}